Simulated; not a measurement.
{"formula": "InGaAs2", "space_group": "P-4m2", "property": "lattice thermal conductivity", "of": {"temperature_K": 300}, "method": {"name": "the phonons' Boltzmann equation with three-phonon, four-phonon and isotope scattering, and wave-like tunnelling between branches, on forces from r²SCAN+rVV10", "program": "The DFT code, phono3py 4.13 and FourPhonon 1.3, with our own scripts for the force constants", "known_error": "In our test of r²SCAN near 300 K on 44 crystals that are bonded in three dimensions, it lay typically 13% above single crystals' measured values and 50% above polycrystals', and one in ten was off by a factor of 2."}, "notes": ["In and Ga are ordered here on sites with like surroundings, over which a real sample may mix them at random. The conductivity is the ordered model's. Scattering by disorder is left out, so the disordered alloy's may be several times lower, above all where it mixes unlike masses.", "The conductivity is a mean over directions, for the perfect lattice as it is at 0 K, whether or not that survives to this temperature.", "The force constants were fitted to the forces in 128 randomly displaced supercells, with Born charges found by perturbation theory with r²SCAN.", "The strongest bonds set the cubic forces' share, which says little of a loosely held atom.", "The carriers' medians are weighted by the heat that each mode carries, and that of the free path needn't be the product of the other two. These medians follow whichever modes still carry the heat, so more scattering can raise them.", "Branches are counted from the lowest at each wavevector.", "The phonons' mesh has 3,757 wavevectors, and a listed mode's share of the heat is that of all its equivalent wavevectors together. The modes nearest Γ also stand for the longer waves that the mesh misses, so their shares, and those of the lowest frequencies, depend on the mesh.", "The grains' walls are taken to scatter every phonon.", "Wavevectors q are in the reciprocal axes of the conventional cell."], "caution": "The crystal's structure or ground state is in some doubt; see the notes after the results.", "structure": {"cell": {"a": 4.136, "c": 5.898}, "sites": [["In", "1a", 0, 0, 0], ["Ga", "1c", 0.5, 0.5, 0.5], ["As", "2g", 0, 0.5, 0.2702]], "relaxed_in": "r²SCAN+rVV10", "starting_structure": "a calculated one from the Materials Project"}, "values": {"conductivity_W_per_m_K": 21, "conductivity_by_axis_W_per_m_K": {"a": 22, "b": 22, "c": 19}, "isotopically_pure_conductivity_W_per_m_K": 21, "conductivity_in_100_nm_grains_W_per_m_K": 8.3, "lattice_thermal_diffusivity_mm2_per_s": 14, "isochoric_heat_capacity_MJ_per_m3_K": 1.55, "heat_carriers": {"median_free_path_nm": 230, "median_speed_km_per_s": 2.3, "median_lifetime_ps": 100, "percent_of_heat_capacity_that_carries_half_the_heat": 1.4}, "frequency_below_which_heat_is_carried_cm-1": {"50%": 45, "90%": 102}, "percent_of_heat_by_frequency_cm-1": {"0 to 20": 11, "20 to 40": 32, "40 to 60": 29, "60 to 80": 11, "80 to 100": 6, "100 to 120": 4, "120 to 140": 3, "over 140": 4}, "percent_of_heat_by_branch": {"1": 28, "2": 26, "3": 25, "4": 6, "5": 12, "6": 1, "7 to 12": 2}, "modes_that_carry_the_most_heat": [{"branch": 3, "at": "q = (1/17, 0, 1/13)", "equivalent_wavevectors": 8, "frequency_cm-1": 31, "speed_km_per_s": 4.8, "lifetime_ps": 200, "percent_of_heat": 3.2}, {"branch": 3, "at": "q = (1/17, 0, 0)", "equivalent_wavevectors": 4, "frequency_cm-1": 22, "speed_km_per_s": 4.6, "lifetime_ps": 340, "percent_of_heat": 2.9}, {"branch": 3, "at": "q = (1/17, 1/17, 1/13)", "equivalent_wavevectors": 8, "frequency_cm-1": 36, "speed_km_per_s": 4.4, "lifetime_ps": 200, "percent_of_heat": 2.3}, {"branch": 3, "at": "q = (1/17, 1/17, 0)", "equivalent_wavevectors": 4, "frequency_cm-1": 28, "speed_km_per_s": 4.2, "lifetime_ps": 340, "percent_of_heat": 2.0}, {"branch": 2, "at": "q = (1/17, 0, 1/13)", "equivalent_wavevectors": 8, "frequency_cm-1": 15, "speed_km_per_s": 2.3, "lifetime_ps": 430, "percent_of_heat": 1.5}, {"branch": 3, "at": "q = (2/17, 1/17, 1/13)", "equivalent_wavevectors": 16, "frequency_cm-1": 52, "speed_km_per_s": 4.2, "lifetime_ps": 84, "percent_of_heat": 1.5}, {"branch": 1, "at": "q = (1/17, 0, 1/13)", "equivalent_wavevectors": 8, "frequency_cm-1": 14, "speed_km_per_s": 2.1, "lifetime_ps": 460, "percent_of_heat": 1.4}, {"branch": 3, "at": "q = (2/17, 1/17, 0)", "equivalent_wavevectors": 8, "frequency_cm-1": 46, "speed_km_per_s": 4.1, "lifetime_ps": 150, "percent_of_heat": 1.4}], "heat_capacity_weighted_anharmonic_linewidth_percent_of_frequency": 0.83, "cubic_forces_at_classical_thermal_displacements_percent_of_harmonic": 17, "four_phonon_percent_of_heat_carrying_phonons_scattering": 12, "tunnelling_percent_of_conductivity": 0}, "measured": ["Measured on In0.5Ga0.5As (alloy, F-43m): thermal conductivity 0.05 W/(cm K) (polycrystal, lattice part, minimum of the alloy series)."], "ground_state": {"method": "r²SCAN+rVV10", "program": "dft", "energy_above_hull_meV_per_atom": 23, "magnetic_order": "none"}, "notes_on_the_results": {"notes": ["The conductivity would be 15% higher without four-phonon scattering, and 3% lower in the relaxation-time approximation.", "Our own correction for the longest sound waves, which phono3py's mesh samples poorly, gives 9% of the conductivity.", "A separate calculation of its harmonic spectrum, by frozen waves, found no imaginary mode at its own wavevectors.", "The remaining notes are on the crystal's structure and ground state.", "Another structure of this formula, one from Alexandria in space group I-42d, lies 15 meV per atom below the crystal.", "In r²SCAN+rVV10, a gap as narrow as this crystal's is often half the real one, or less."]}, "run_times": {"this_property": ["Drawing of randomly displaced supercells: 1 s on 4 vCPUs (AMD EPYC).", "r²SCAN+rVV10 single point, 130 runs: from 10 s (16 atoms, 48 k-points) to 63 s (32 atoms, 81 k-points) on 16 vCPUs (AMD EPYC), summing to 45 min.", "r²SCAN+rVV10 single point, 2 runs (16 atoms, 3×3×3 k-mesh): 15 to 16 s each on 4 vCPUs (AMD EPYC).", "r²SCAN DFPT permittivity and Born charges with their ground state (4 atoms, 392 k-points, further k-points of its own for the field's response): 67 s on 4 vCPUs (AMD EPYC).", "phono3py and FourPhonon, phonon Boltzmann transport with three-phonon scattering and randomly sampled four-phonon processes, after a fit of force constants to given forces (4 atoms, 3,757 three-phonon q-points): 1.9 min on 16 vCPUs (Intel Xeon).", "Together these used 13 vCPU-hours."]}}